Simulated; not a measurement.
{"formula": "TaNi9In2", "space_group": "P4/mmm", "property": "magnetocrystalline anisotropy and orbital moments", "method": {"name": "r²SCAN with spin–orbit coupling, in the projected form, by second variation, summed by tetrahedra, without the spins' canting", "program": "dft", "known_error": "On 20 ferromagnetic metals in our tests, given their measured structures and orders, it had the measured easy direction for 16 and the anisotropy constant within a factor of two for 10, but another order can reverse its sign. r²SCAN has no unique form for spins that can tilt. On 60 random magnets with small cells, in the DFT code but with smearing, older PAW data and coarser k-meshes, the spin–orbit part in its multicollinear form, which we trust less, differed from the projected form's by a median of 21%, and had the other sign for 6."}, "notes": ["With so heavy an element, second variation can be a third off a self-consistent result.", "The anisotropy is for 0 K, and includes the dipolar energy. We haven't tested the orbital moments against measurements.", "An element's sites are numbered as they come in the structure."], "caution": "Some of these results are doubtful; see the notes after them.", "structure": {"cell": {"a": 3.673, "c": 11.005}, "sites": [["Ta", "1a", 0, 0, 0], ["Ni", "1c", 0.5, 0.5, 0], ["Ni", "2e", 0, 0.5, 0.5], ["Ni", "2h", 0.5, 0.5, 0.3316], ["Ni", "4i", 0, 0.5, 0.1592], ["In", "2g", 0, 0, 0.3321]], "relaxed_in": "r²SCAN", "starting_structure": "a calculated one, made by putting other elements into a structure from the Materials Project or the Crystallography Open Database and relaxing it with the learned potential PET-OMat"}, "values": {"anisotropy_constant_MJ_per_m3": 0.0094, "anisotropy_energy_meV_per_magnetic_atom": 0.0022, "easy_axis": "c", "direction_is_clear_of_the_k_point_error": false, "spin_magnetisation_T": 0.06, "orbital_moments_μB": {"spins along c": {"Ni2": 0.019, "Ni3": 0.011}, "spins along a": {"Ni2": 0.019, "Ni3": 0.016}}}, "ground_state": {"method": "r²SCAN", "program": "dft", "energy_above_hull_meV_per_atom": 23, "magnetic_order": "ferromagnetic", "kind_of_order_is_decided_in_this_method": false}, "notes_on_the_results": {"notes": ["Spin–orbit coupling is added to the collinear state by second variation. In r²SCAN the spin moments within atomic spheres are Ni2 0.26, Ni3 0.17 μB.", "The easy axis comes out as c. Spins at right angles to it, along a, cost 0.0022 meV per magnetic atom more, so K = 0.0094 MJ/m³, to within about 0.0373 from the k-points and how they are summed. K is too near its error, so which direction is easier isn't settled.", "In meV per magnetic atom, the energy along a less that along c is made of +0.0070 from spin–orbit coupling in second variation with smearing, −0.0044 from removing the smearing and −0.0003 from the dipolar fields between the atoms (without a sample's shape). Half the change in each element's spin–orbit energy is Ta +0.0017, Ni +0.0073, In −0.0001. That splits what two elements cause together equally between them, and would add up to the first part if second order were exact. The shares leave out what removing the smearing adds, so they are at best a rough guide to which element causes the anisotropy.", "Orbital moments are means over a site's atoms, projected on orthogonalised (Löwdin) atomic orbitals, in second variation, and positive where parallel to the atom's spin.", "The anisotropy field 2|K|/M would be 0.394 T and the hardness 1.81, but no field, magnetic hardness or energy product is given as a value, since K's sign isn't settled.", "The dipolar part is summed over the spin density of the run without spin–orbit coupling. It leaves out each atom's field on itself, taking an atom to be all the points that lie nearest to it.", "In its projected form, r²SCAN sees the spin density only along the direction that is being tested, so a tilt of the spins away from that direction has no exchange field. Symmetry lets the spins cant when they lie along some of these directions. The projected form leaves out the energy of that canting, which can exceed the whole anisotropy, and reverse its sign.", "The finest k-mesh has 2,304 points. The directions' energies are summed on it by tetrahedra, which have no smearing but converge more slowly with the k-mesh. The density, the spin and orbital moments and the elements' shares have a Gaussian smearing of 0.1 eV. The PAW data and the cutoff, of 528 eV, are the defaults of the DFT code.", "The remaining notes are on the crystal's structure and ground state.", "The magnetic order is undecided, since the lowest states are too close to rank with confidence. DFT often gives a metal weak moments that the real one lacks, so this one's may not be real."]}, "run_times": {"this_property": ["r²SCAN single point (12 atoms, 288 k-points, spin-polarised): 26 s on 4 vCPUs (Intel Xeon).", "NumPy and SciPy, dipolar sum over the spin density: 5 s on 4 vCPUs (Intel Xeon).", "r²SCAN single point with force-theorem magnetic anisotropy, continued from the converged state (12 atoms, 288 k-points, 2,304-point k-mesh for the non-self-consistent bands, spin-polarised): 3.9 min on 4 vCPUs (Intel Xeon).", "Together these used 18 vCPU-minutes."]}}